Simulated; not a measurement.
{"formula": "TmVO4", "space_group": "I4_1/amd", "property": "surface energy and band edges", "of": {"face": "(1 0 1)", "termination": "Tm, with 2 O at 0.34 Å beneath it as cut"}, "method": {"name": "r²SCAN on a slab, with HSE06 for the band edges that are marked so", "program": "our DFT code", "known_error": "In our tests on ten faces, ionisation energies were on average 0.4 eV off in HSE06 and 0.8 in r²SCAN, and up to 1.1 and 1.7 too low (MgO), and seven faces' affinities 0.3 and 0.4 eV off on average, and up to 0.9 and 1.2; the surface energy is untested."}, "notes": ["The band edges are the crystal's own, and leave out the face's states in the gap.", "The cut breaks 18.2 Tm–O (2.25 to 2.40 Å) bonds per nm², for the two new faces together.", "The band edges leave out the 4f levels of Tm, which may really lie in the gap and set the ionisation energy or the affinity.", "The slab is bare and stoichiometric. A learned potential (PET-OMat) chose its cut and starting positions, from which r²SCAN relaxed it, with its middle held. A reconstruction may have been missed.", "The remaining notes are on the crystal's structure and ground state.", "Tm is calculated as trivalent, with its 4f electrons held in the core, so their moment and levels are left out. Its PAW file is pslibrary's, regenerated with an added f projector that was set by agreement with VASP.", "Tm's empty 4f level may really lie below the conduction band, and narrow the gap.", "The gap in r²SCAN is usually too narrow, unless a real 4f level lies inside it."], "structure": {"origin_choice": 2, "cell": {"a": 7.026, "c": 6.214}, "sites": [["Tm", "4a", 0, 0.75, 0.125], ["V", "4b", 0, 0.25, 0.375], ["O", "16h", 0, 0.0639, 0.199]], "relaxed_in": "r²SCAN", "starting_structure": "a calculated one from the Materials Project", "slab": {"atoms": 60, "thickness_A": 23.3, "surface_cell": {"a": 5.86, "b": 5.86, "gamma": 106.3}}}, "values": {"surface_energy_J_per_m2": 1.1, "ionisation_energy_eV": 6.24, "electron_affinity_eV": 2.92, "ionisation_energy_hse06_eV": 6.94, "electron_affinity_hse06_eV": 2.47, "gap_at_face_eV": 3.09, "filled_surface_states_above_valence_top_eV": 0.23, "tensile_surface_stress_averaged_over_directions_N_per_m": -0.2, "outer_atoms_move_out_from_slab_middle_A": {"Tm": -0.37}}, "ground_state": {"method": "r²SCAN", "program": "our DFT code", "energy_above_hull_meV_per_atom": 0, "magnetic_order_without_4f_moments": "none"}, "run_times": {"this_property": ["The learned potential PET-OMat, first guess at the structure, which DFT may not use (12 atoms): 7 s on 4 vCPUs (AMD EPYC).", "The learned potential PET-OMat, screening and relaxations of candidate slabs, 3 runs (at most 128 atoms): from 1.7 min (1 face) to 6.9 min (13 faces) on 16 vCPUs, summing to 11 min.", "Our DFT code, r²SCAN relaxation in a fixed cell (36 atoms, 9 k-points, cell with vacuum, 5 steps): 11 s on 16 vCPUs (AMD EPYC).", "Our DFT code, r²SCAN single point, 2 runs: 8 s (12 atoms, 84 k-points) and 27 s (36 atoms, 12 k-points, cell with vacuum) on 4 vCPUs.", "Our DFT code, r²SCAN relaxation in a fixed cell, 5 runs (9 k-points, cell with vacuum): from 13 s (36 atoms, 5 steps) to 21 s (60 atoms, 5 steps) on 16 vCPUs (AMD EPYC), summing to 91 s.", "Our DFT code, r²SCAN single point, 5 runs (cell with vacuum): from 14 s (36 atoms, 16 k-points) to 26 s (60 atoms, 16 k-points) on 16 vCPUs (AMD EPYC), summing to 97 s.", "Our DFT code, r²SCAN single point, 5 runs: from 9 s (12 atoms, 80 k-points) to 19 s (36 atoms, 9 k-points, cell with vacuum) on 4 vCPUs (AMD EPYC), summing to 75 s.", "Our DFT code, r²SCAN single point with band energies, 3 runs (60 atoms, cell with vacuum): from 19 s (12 k-points, bands at 16 k-points) to 47 s (16 k-points, bands at 38 k-points) on 16 vCPUs (AMD EPYC), summing to 1.8 min.", "Our DFT code, r²SCAN single point with band energies, 2 runs (12 atoms, bands at 1 k-point): 4 s (32 k-points) and 5 s (45 k-points) on 4 vCPUs (AMD EPYC).", "Our DFT code, HSE06 single point with band energies (12 atoms, 32 k-points, bands at 1 k-point): 19 s on 16 vCPUs (AMD EPYC).", "Our DFT code, HSE06 single point, 3 runs (36 atoms, cell with vacuum): from 3.8 min (4 k-points) to 5.5 min (9 k-points) on 16 vCPUs (AMD EPYC), summing to 14 min.", "Together these used 8.2 vCPU-hours.", "These runs were for 3 cuts of its faces together."]}}